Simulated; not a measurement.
{"formula": "Ti5Si3", "space_group": "P6_3/mcm", "property": "the elastic constants, and the bulk, shear and Young's moduli", "method": {"name": "small strains, starting from the crystal as relaxed in revTPSS", "program": "VASP 6.6.1", "run_in": "revTPSS", "as_run": ["VASP strained the relaxed crystal, in revTPSS."], "in_general": "The cell is strained slightly along each independent direction, its atoms are relaxed, and the elastic constants are read from the stresses, in the ground state's own method and magnetic order. The moduli are Hill's means for a dense polycrystal at 0 K. They say how a perfect crystal gives at first, and nothing of when it yields or breaks. Our DFT code, VASP or ABINIT gives the forces and stresses, and our own scripts fit the constants to them. Outside our DFT code they also relax the atoms, and they correct VASP's stress for its cutoff."}, "notes": ["VASP strained the relaxed crystal, in revTPSS."], "values": {"bulk_modulus_in_GPa": 151, "shear_modulus_in_GPa": 104, "Young's_modulus_in_GPa": 253}, "structure": {"cell": {"a": 7.418, "c": 5.077}, "sites": [["Ti", "4d", "1/3", "2/3", 0], ["Ti", "6g", 0.2492, 0, 0.25], ["Si", "6g", 0.6067, 0, 0.25]], "relaxed_in": "revTPSS", "starting_structure": "a measured one from the Crystallography Open Database"}, "notes_on_the_results": {"notes": ["Elastic constants in GPa (atoms relaxed under strains of about 2%, x along a and y in the plane of a and b): C₁₁ = 306, C₁₂ = 119, C₁₃ = 55.9, C₃₃ = 294, C₄₄ = 102.", "A polycrystal, by Hill's mean: bulk modulus 151 GPa, shear modulus 104 GPa, Young's modulus 253 GPa, Poisson's ratio 0.22."]}, "run_times": {"this_calculation": ["The learned potential PET-OMat, finite-difference Hessian to precondition DFT's relaxation, 4 runs (16 atoms): 8 to 10 s each on 4 vCPUs (Intel Xeon), summing to 35 s.", "VASP, revTPSS relaxation in a fixed cell for the elastic constants, 2 runs (16 atoms, 768 k-points, 3 steps): 15 to 17 min each on 16 vCPUs (Intel Xeon).", "VASP, revTPSS relaxation in a fixed cell for the elastic constants, 2 runs (16 atoms, 768 k-points, 3 steps): 33 min each on 32 vCPUs.", "Together these used 43 vCPU-hours."]}}